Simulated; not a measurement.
{"formula": "KLuPo2", "space_group": "P6_3/mmc", "property": "electric field gradients and quadrupole couplings", "method": {"name": "r²SCAN+rVV10", "program": "dft", "known_error": "In our tests on 74 crystals, 83 quadrupole couplings of various elements lay typically 10% from the measured ones, and within 25% four times in five, though small ones can be far off."}, "notes": ["The gradients are for atoms at rest. Vzz is the tensor's principal value of largest size. A coupling is the size of eQVzz/h, for the isotope's tabulated quadrupole moment Q (Stone, IAEA, INDC(NDS)-0833, 2021).", "Spin–orbit coupling is left out, which can move the gradients at and beside Lu and Po. In our tests it moved some heavy elements' by next to nothing, and Bi's in Bi₂Se₃ by over half.", "We haven't compared a gradient at Po with measurement, so the known error doesn't cover it.", "The remaining notes are on the crystal's structure and ground state.", "Nearly all the compounds of Po from which the hull is built are copies of like elements' compounds, so a missing competing phase is likelier than usual.", "Without spin–orbit coupling, the gap in r²SCAN+rVV10 of a compound of Pb, Bi or Po can be far wider than the real one, as it is in PbTe and Bi₂Te₃.", "With spin–orbit coupling a gap in r²SCAN+rVV10 is usually too narrow, so it needn't be nearer the real one than the gap without."], "values": {"sites": {"K": {"Vzz_1e21_V_per_m2": -1.15, "asymmetry": 0.0, "Vzz_axis": "along c", "isotope": "39K", "quadrupole_coupling_size_MHz": 1.68, "highest_NQR_line_MHz": 0.839}, "Lu": {"Vzz_1e21_V_per_m2": -0.82, "asymmetry": 0.0, "isotope": "175Lu", "quadrupole_coupling_size_MHz": 68.8, "highest_NQR_line_MHz": 14.7}, "Po": {"Vzz_1e21_V_per_m2": -1.4, "asymmetry": 0.0}}}, "structure": {"cell": {"a": 4.477, "c": 16.715}, "sites": [["K", "2c", "1/3", "2/3", 0.25], ["Lu", "2a", 0, 0, 0], ["Po", "4f", "1/3", "2/3", 0.6044]], "relaxed_in": "r²SCAN+rVV10", "starting_structure": "a guess, made by putting other elements into a structure that a learned potential had relaxed, and scaling its cell"}, "ground_state": {"method": "r²SCAN+rVV10", "program": "dft", "energy_above_hull_meV_per_atom": 8, "magnetic_order": "none"}, "notes_on_the_results": {"notes": ["The remaining notes are on the crystal's structure and ground state.", "The crystal lies 8 meV per atom above another structure of this formula, one built by analogy with a form of KErTe₂, in space group R-3m."]}, "run_times": {"this_property": ["r²SCAN+rVV10 single point with electric field gradients (8 atoms, 243 k-points): 63 s on 4 vCPUs (Intel Xeon)."]}}